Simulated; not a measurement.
{"formula": "Pd2Si", "space_group": "P-62m", "property": "electric field gradients and quadrupole couplings", "method": {"name": "r²SCAN", "program": "dft", "known_error": "In our tests on 74 crystals, 83 quadrupole couplings of various elements lay typically 10% from the measured ones, and within 25% four times in five, though small ones can be far off."}, "notes": ["The gradients are for atoms at rest. Vzz is the tensor's principal value of largest size. A site's number counts its element's sites in the structure's order."], "caution": "Some of these results are doubtful; see the notes after them.", "structure": {"cell": {"a": 6.464, "c": 3.509}, "sites": [["Pd", "3f", 0.3937, 0, 0], ["Pd", "3g", 0.7354, 0, 0.5], ["Si", "1a", 0, 0, 0], ["Si", "2d", "1/3", "2/3", 0.5]], "relaxed_in": "r²SCAN", "starting_structure": "a measured one from the Crystallography Open Database"}, "values": {"sites": {"Pd1": {"Vzz_1e21_V_per_m2": null}, "Pd2": {"Vzz_1e21_V_per_m2": null}, "Si1": {"Vzz_1e21_V_per_m2": -0.29, "asymmetry": 0.0, "Vzz_axis": "along c"}, "Si2": {"Vzz_1e21_V_per_m2": 3.02, "asymmetry": 0.0, "Vzz_axis": "along c"}}}, "ground_state": {"method": "r²SCAN", "program": "dft", "energy_above_hull_meV_per_atom": 0, "magnetic_order": "none"}, "notes_on_the_results": {"notes": ["In 10²¹ V/m², Vzz comes out as −2.84 (asymmetry 0.34) at Pd1 and +0.85 (asymmetry 0.95) at Pd2. That isn't given as a value, since it's what is left of large parts that cancel, on which our codes have disagreed.", "By Löwdin's projections, Si1's p orbital along the axis of Vzz holds 0.94 electrons, and the two across it 0.98 each on average; Si2's p orbital along the axis of Vzz holds 0.88 electrons, and the two across it 0.97 each on average. These counts move charge from anions to cations, so they compare only between sites with like neighbours, and to about 0.03 electron. So small an imbalance says little about the gradient.", "Where the asymmetry is near 1, Vzz's sign and axis say little."]}, "run_times": {"this_property": ["r²SCAN single point with electric field gradients (9 atoms, 3,887 k-points): 12 s on 16 vCPUs (AMD EPYC).", "r²SCAN single point with electric field gradients (9 atoms, 1,800 k-points): 22 s on 4 vCPUs (AMD EPYC).", "r²SCAN single point (9 atoms, 896 k-points): 19 s on 4 vCPUs (AMD EPYC).", "Together these used 5.9 vCPU-minutes."]}}